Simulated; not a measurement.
{"formula": "Na2GdOsO6", "space_group": "C2/m", "property": "relaxed structure and formation energy", "method": {"name": "r²SCAN", "program": "dft", "known_error": "On oxides and halides in our tests, it missed measured formation enthalpies by 0.07 eV per atom and volumes by 1% on average. Its competing phases and elements may have used any of our builds. Put on one zero, their energies agreed within 0.13 meV per atom in nine of ten, but about one magnetic run in fifty ended in another state."}, "notes": ["A learned potential took the relaxation's first steps, and DFT finished it. No distortion of lower symmetry was looked for, except any that an order of spins or orbitals brings, so the crystal may be unstable against one.", "The values with spin–orbit coupling rest on a further run, with no atom moved and the spins started along c. All the others leave it out.", "The hull is built from a list of measured and predicted phases of these elements, in the same method. Most of those were relaxed by a learned potential and then loosely by DFT, which in a few left the potential's cell as it was.", "In our tests the cohesive energies of 22 transition metals missed by 0.4 eV per atom on average, and a compound carries its elements' errors in proportion.", "The states at the Fermi level are averaged over about 0.1 eV.", "A label such as O1 counts that element's sites, in the structure's order.", "The formation energy is relative to bcc Na, ferromagnetic hcp Gd, hcp Os and O₂ molecules.", "Our list of phases has no other structure of this formula, so none was compared.", "Without a U, r²SCAN can turn an insulating oxide or halide with moments into a metal.", "The magnetic orders were compared without spin–orbit coupling, which is strong on Os, and can change which is lowest.", "r²SCAN can give a metal moments that are too large, or that the real one lacks, and can choose the wrong order."], "caution": "Some of these results are doubtful; see the notes after them.", "structure": {"cell": {"a": 9.648, "b": 5.76, "c": 5.65, "beta": 124.5}, "sites": [["Na", "4i", 0.2475, 0, 0.7233], ["Gd", "2a", 0, 0, 0], ["Os", "2d", 0, 0.5, 0.5], ["O", "4i", 0.2786, 0, 0.1736], ["O", "8j", 0.0572, 0.2701, 0.3333]], "relaxed_in": "r²SCAN", "before_relaxation": {"source": "a calculated one, made by putting other elements into a structure from the Materials Project or the Crystallography Open Database and relaxing it with the learned potential PET-OMat", "space_group": "C2/m", "cell": {"a": 9.784, "b": 5.839, "c": 5.709, "beta": 124.63}, "sites": [["Na", "4i", 0.2491, 0, 0.7261], ["Gd", "2a", 0, 0, 0], ["Os", "2d", 0, 0.5, 0.5], ["O", "4i", 0.2769, 0, 0.1751], ["O", "8j", 0.0546, 0.27, 0.3293]]}}, "values": {"formation_energy_eV_per_atom": -2.011, "energy_above_hull_meV_per_atom": 31, "cohesive_energy_eV_per_atom": 5.14, "band_gap_eV": 0.0, "states_at_fermi_level_per_eV_per_atom": 0.3, "unenhanced_sommerfeld_coefficient_mJ_per_K2_per_mol_of_atoms": 0.72, "density_g_per_cm3": 6.28, "volume_Å3_per_atom": 12.94, "magnetic_order": "antiferromagnetic", "kind_of_order_is_decided_in_this_method": false, "net_moment_μB_per_formula_unit": 0.0, "formation_energy_with_spin_orbit_eV_per_atom": -2.016, "band_gap_with_spin_orbit_eV": 0.0, "states_at_fermi_level_with_spin_orbit_per_eV_per_atom": 0.28, "dimensions_of_bonding": 3, "is_polar": false, "nearest_neighbours_Å": {"Os–O": 1.87, "Gd–O": 2.26, "Na–O": 2.39}, "neighbours": {"Na": "7 O (5 at 2.39 to 2.47 and 2 at 2.98 Å) [2 more O at 3.18 Å]", "Gd": "6 O (4 at 2.26 and 2 at 2.28 Å) [GdO₆ octahedron]", "Os": "6 O (2 at 1.87 and 4 at 1.88 Å) [OsO₆ octahedron]", "O1": "1 Os at 1.87 Å, 1 Gd at 2.28 Å and 3 Na (1 at 2.39 and 2 at 2.98 Å)", "O2": "1 Os at 1.88 Å, 1 Gd at 2.26 Å and 2 Na at 2.46 and 2.47 Å"}, "shortest_distances_of_other_pairs_Å": {"Na–Os": 3.32, "Na–Gd": 3.37, "Na–Na": 3.85, "Gd–Os": 3.98}, "lowest_mixture_of_other_formulas": [{"formula": "Na3OsO5", "space_group": "P3_121", "share_of_atoms": 0.45, "formation_energy_eV_per_atom": -1.554, "structure_is_from": "the Materials Project"}, {"formula": "Gd6OsO12", "space_group": "R-3", "share_of_atoms": 0.317, "formation_energy_eV_per_atom": -3.222, "structure_is_by_analogy": true}, {"formula": "Na2OsO5", "space_group": "Cc", "share_of_atoms": 0.133, "formation_energy_eV_per_atom": -1.409, "structure_is_from": "Alexandria"}, {"formula": "NaOsO4", "space_group": "I4_1/a", "share_of_atoms": 0.1, "formation_energy_eV_per_atom": -1.349, "structure_is_by_analogy": true}], "energy_above_that_mixture_meV_per_atom": 31}, "notes_on_the_results": {"notes": ["Through its 7 O, Na shares edges with 4 Na, 3 Gd and 3 Os, and corners with 2 Na, 1 Gd and 1 Os. Through its 6 O, Gd shares edges with 6 Na, and corners with 2 Na and 6 Os. Through its 6 O, Os shares edges with 6 Na, and corners with 2 Na and 6 Gd.", "The magnetic order is undecided, since the lowest states are too close to rank with confidence."]}, "run_times": {"relaxation_and_ground_state": ["r²SCAN single point, 4 runs (10 atoms, spin-polarised): from 15 s (4×4×4 k-mesh) to 26 s (6×6×6 k-mesh, light settings) on 4 vCPUs (Intel Xeon), summing to 83 s.", "r²SCAN single point, 15 runs (spin-polarised): from 5 s (10 atoms, 256 k-points, light settings) to 4.2 min (40 atoms, 256 k-points) on 16 vCPUs, summing to 9.1 min.", "r²SCAN relaxation, 3 runs (spin-polarised): from 10 s (10 atoms, 300 k-points, 6 steps) to 2.0 min (40 atoms, 256 k-points, 5 steps) on 16 vCPUs (AMD EPYC), summing to 3.0 min.", "r²SCAN single point with band energies (20 atoms, 512 k-points, bands at 229 k-points, spin-polarised): 78 s on 16 vCPUs (AMD EPYC).", "r²SCAN single point with density of states (20 atoms, 75 k-points, 600-point k-mesh for the density of states, spin-polarised): 35 s on 16 vCPUs (AMD EPYC).", "r²SCAN+SOC single point with density of states (20 atoms, 75 k-points, 600-point k-mesh for the density of states): 2.0 min on 16 vCPUs (Intel Xeon).", "Together these used 4.3 vCPU-hours."]}}